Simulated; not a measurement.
{"material": "amorphous SiO₂/largely crystalline HfO₂ with an oxide layer of 75% Nd and 25% Mo", "family": "dipole layers between amorphous silica and largely crystalline hafnia", "design": {"dopant": "Nd", "codopant": "Mo", "share": 25}, "added_cations_1e14_per_cm2": {"Mo": 1.81, "Nd": 5.44}, "method": "Learned potentials made this structure. NEP89 quenched the two films, and PET-MAD relaxed them, and then, with every mass set to 25 u, melted the middle of the stack at 5000 K, held it at 3200 K for 4.5 ps, cooled it to 1400 K in 9 ps and then to 100 K, and relaxed it. r²SCAN in our DFT code at 500 eV (PAW, Γ point, dipole correction) then relaxed it for up to 12 steps, towards 0.12 eV/Å. Atoms tagged 0 stayed where the potentials put them, and those tagged 2 moved as one body. The undoped stacks' and crystalline oxides' values were calculated beforehand in our DFT code, with the same PAW files. A threshold shift is the vacuum step of a blank, which is the same stack with a layer of HfO₂, less this stack's. The learned potential is poor for open 4f shells, so it melted La in place of Nd, and only the DFT relaxation tells the two apart. There Nd is trivalent, with its 4f electrons held in the core, so their levels are left out of the gap.", "check_against_measurements": "This method missed its check: for six elements, differences between mean shifts were 0.32 V off, where 0.25 was allowed and predicting no change gives 0.44. That supports a large change's direction, and not its size. The other quantities are unchecked. No measured shift was compared for Mo. No measured shift was compared for Nd.", "limits": "There is no silicon channel, gate metal or fixed charge, and the layer was put at the interface by hand. The potentials have no explicit long-range electrostatics. PET-MAD's energies favour large dipoles more than r²SCAN's do, so it probably exaggerates differences between layers. The slab's free faces can set its gap. The melt's height is fixed by an assumed volume for each oxide, which the added thickness mostly repeats.", "note": "This is one small glass. Its step scatters from glass to glass by 0.6 to 1.2 V, depending on the layer, so only the mean of many is a prediction. A state's shares are as our DFT code divides it among the atoms, and another division would give other shares.", "caution": "Some of these results are doubtful; see the notes after them.", "zero_of_the_shifts": "The blank only adds HfO₂ to HfO₂, which should shift nothing, yet its vacuum step lies 0.26 ± 0.05 V from that of the stack with no layer, for an unknown cause. So the zero of these shifts is unsure by about that much, and those from the blank were mostly more negative than the measured ones.", "threshold_shift_of_all_cells_V": {"mean": -0.444, "standard_error": 0.076, "cells": 126, "mean_from_the_stack_with_no_layer": -0.181}, "r2SCAN": {"vacuum_step_hafnia_less_silica_eV": -2.045, "slab_gap_eV": 3.059, "highest_filled_state_shares": {"O": 0.95, "Si": 0.01, "Hf": 0.02, "Nd": 0.02, "Mo": 0.0}, "lowest_empty_state_shares": {"O": 0.39, "Si": 0.0, "Hf": 0.02, "Nd": 0.02, "Mo": 0.57}, "threshold_shift_V": 0.187, "largest_force_left_eV_per_angstrom": 0.269, "dopants": {"Mo": {"effective_coordination_number": 4.02, "oxygen_bond_angstrom": 1.784, "share_of_its_oxygens_on_Si": 0.11, "share_of_its_oxygens_on_Hf": 0.22}, "Nd": {"effective_coordination_number": 5.12, "oxygen_bond_angstrom": 2.372, "share_of_its_oxygens_on_Si": 0.18, "share_of_its_oxygens_on_Hf": 0.68}}, "Si_O_Si_bridges": 44, "oxygens_on_one_Si": 8, "O_O_bonds": 0}, "structure_from_the_learned_potentials": {"cell_angstrom": [10.5, 10.5, 30.0], "elements": "O O Si O Si O O O O O Si Si O O O O O O O Si O O Si O O O O O Si O O O O Si O Si O Si O O Si O O O Si O O O Si O Si Si Si Si Si O O O O O O O O O Si Si Si Si O Si O Si Hf O O O Hf Hf O O O O O O Hf Hf O O O O O O O O O O O O O O O Hf Hf O O Hf Hf O O Hf Hf O O O Hf O O Hf Hf Hf O Hf O O O O O Hf O O Hf Hf O Hf O O O O Hf Hf O O Hf Hf O O O Nd O Mo O O O O O O O Nd O Nd Nd O Nd O O Nd Mo", "tags": "00010011011110000011101100110101000001010110010010111111110011111000000011221221212122212111122122222211211112222122112211212112221121111212111211111111111111111111111", "positions_angstrom": [[3.497, 2.172, 6.311], [4.709, 10.22, 8.638], [0.591, 2.062, 8.673], [7.399, 2.549, 9.3], [2.102, 1.363, 6.321], [1.678, 7.81, 5.213], [0.775, 2.045, 10.261], [9.981, 10.25, 12.816], [9.574, 1.588, 8.329], [8.707, 0.558, 10.568], [7.055, 4.041, 9.766], [9.799, 5.1, 11.174], [5.895, 4.129, 10.897], [1.025, 2.388, 5.655], [9.637, 4.157, 6.404], [4.038, 8.484, 5.865], [7.383, 0.137, 8.28], [5.687, 0.768, 6.471], [4.797, 8.081, 10.719], [4.47, 4.78, 11.397], [10.488, 6.052, 10.079], [10.448, 8.305, 8.946], [4.678, 0.997, 9.626], [8.475, 4.48, 10.468], [1.365, 6.654, 7.593], [8.922, 6.267, 8.024], [8.353, 7.558, 10.389], [2.309, 7.823, 9.879], [2.509, 8.99, 5.971], [6.406, 4.543, 19.087], [2.26, 10.498, 5.446], [3.451, 3.535, 11.52], [4.19, 7.248, 8.241], [8.236, 1.189, 9.148], [9.948, 6.637, 5.678], [6.011, 10.142, 7.612], [7.526, 5.428, 5.984], [3.838, 7.236, 9.797], [5.747, 3.474, 6.385], [5.576, 9.651, 12.818], [4.978, 2.168, 6.925], [9.267, 6.087, 12.35], [0.494, 4.19, 11.753], [4.911, 2.234, 8.568], [9.001, 5.64, 6.532], [9.375, 5.647, 19.16], [5.216, 6.1, 6.345], [1.629, 1.094, 7.869], [0.592, 2.586, 11.754], [0.963, 3.523, 8.032], [7.488, 7.996, 14.563], [9.476, 7.071, 9.304], [5.89, 0.619, 12.34], [3.366, 2.002, 11.932], [8.015, 7.099, 11.935], [3.834, 5.683, 10.233], [5.907, 7.609, 14.536], [4.422, 5.537, 12.835], [6.573, 4.87, 8.438], [2.074, 9.091, 7.523], [7.41, 1.015, 12.787], [5.872, 0.853, 10.715], [1.852, 1.937, 12.623], [4.624, 1.58, 12.864], [8.909, 0.747, 12.172], [6.244, 4.941, 6.831], [4.938, 7.596, 6.873], [1.471, 7.997, 8.519], [6.199, 8.6, 7.145], [1.042, 6.544, 5.994], [1.518, 5.007, 5.71], [0.704, 3.779, 6.43], [10.254, 8.661, 20.792], [3.154, 4.427, 18.69], [6.284, 6.468, 22.972], [9.784, 3.944, 22.782], [2.914, 4.068, 20.601], [8.034, 5.352, 23.264], [8.029, 9.231, 24.718], [5.181, 3.276, 16.115], [6.284, 3.943, 22.78], [9.582, 2.506, 19.857], [2.783, 6.467, 22.974], [4.601, 1.82, 18.33], [4.533, 5.353, 23.264], [1.032, 0.105, 23.25], [8.036, 6.792, 24.784], [2.312, 0.08, 18.829], [9.782, 1.224, 22.964], [4.308, 9.43, 16.824], [7.79, 0.309, 21.105], [7.936, 9.131, 15.536], [4.058, 5.716, 21.097], [4.531, 9.232, 24.722], [4.533, 6.792, 24.787], [1.132, 4.967, 21.123], [6.28, 9.195, 22.768], [4.531, 3.978, 24.733], [9.783, 6.47, 22.962], [4.531, 1.536, 24.779], [9.784, 9.198, 22.766], [6.284, 7.942, 24.355], [7.545, 6.298, 19.5], [4.504, 2.739, 20.822], [2.783, 9.193, 22.768], [4.88, 4.253, 17.836], [9.853, 4.329, 20.523], [0.738, 10.438, 21.143], [2.691, 1.126, 15.859], [1.032, 5.352, 23.263], [9.784, 7.94, 24.349], [1.034, 3.979, 24.735], [1.032, 1.536, 24.781], [8.226, 7.988, 20.576], [2.783, 7.941, 24.355], [2.782, 1.219, 22.963], [8.208, 8.244, 13.096], [4.816, 7.835, 12.69], [9.783, 2.686, 24.362], [6.283, 2.685, 24.36], [0.089, 0.836, 17.366], [4.438, 0.926, 16.521], [8.032, 3.978, 24.736], [7.218, 7.333, 17.855], [2.781, 3.943, 22.779], [5.59, 7.554, 20.002], [3.37, 7.772, 18.777], [4.531, 0.103, 23.248], [1.028, 6.791, 24.784], [6.282, 1.22, 22.966], [0.463, 1.012, 19.345], [5.257, 7.951, 17.888], [8.033, 1.536, 24.783], [3.388, 7.589, 20.724], [1.418, 7.649, 20.693], [8.737, 1.202, 15.37], [8.012, 4.908, 21.186], [1.032, 9.231, 24.721], [6.565, 9.312, 20.59], [8.033, 0.106, 23.249], [1.946, 2.286, 20.133], [0.502, 6.404, 14.66], [3.621, 1.1, 19.896], [2.783, 2.685, 24.358], [0.93, 9.403, 15.118], [4.604, 10.183, 21.009], [6.578, 6.512, 12.172], [0.776, 8.28, 13.128], [9.952, 4.636, 16.519], [7.297, 2.135, 15.722], [3.354, 1.117, 10.559], [7.376, 2.072, 17.479], [6.016, 0.935, 15.244], [7.556, 3.651, 14.834], [6.341, 9.749, 18.659], [4.982, 6.042, 16.936], [10.132, 9.539, 19.049], [0.595, 1.105, 14.975], [2.95, 8.109, 13.1], [1.787, 9.036, 17.218], [6.825, 2.727, 20.677], [9.704, 2.179, 12.465], [8.432, 9.959, 17.474], [10.27, 7.458, 17.111], [8.113, 6.513, 15.111], [5.826, 5.209, 14.697], [9.813, 6.226, 15.929]]}, "structure_after_r2SCAN": {"cell_angstrom": [10.5, 10.5, 30.0], "elements": "O O Si O Si O O O O O Si Si O O O O O O O Si O O Si O O O O O Si O O O O Si O Si O Si O O Si O O O Si O O O Si O Si Si Si Si Si O O O O O O O O O Si Si Si Si O Si O Si Hf O O O Hf Hf O O O O O O Hf Hf O O O O O O O O O O O O O O O Hf Hf O O Hf Hf O O Hf Hf O O O Hf O O Hf Hf Hf O Hf O O O O O Hf O O Hf Hf O Hf O O O O Hf Hf O O Hf Hf O O O Nd O Mo O O O O O O O Nd O Nd Nd O Nd O O Nd Mo", "tags": "00010011011110000011101100110101000001010110010010111111110011111000000011221221212122212111122122222211211112222122112211212112221121111212111211111111111111111111111", "positions_angstrom": [[3.497, 2.172, 6.311], [4.709, 10.22, 8.638], [0.591, 2.062, 8.673], [7.379, 2.53, 9.302], [2.102, 1.363, 6.321], [1.678, 7.81, 5.213], [0.758, 2.035, 10.264], [9.958, 10.187, 12.806], [9.574, 1.588, 8.329], [8.711, 0.544, 10.561], [7.047, 4.026, 9.756], [9.788, 5.07, 11.14], [5.913, 4.103, 10.906], [1.025, 2.388, 5.655], [9.637, 4.157, 6.404], [4.038, 8.484, 5.865], [7.383, 0.137, 8.28], [5.687, 0.768, 6.471], [4.78, 8.177, 10.732], [4.514, 4.775, 11.445], [10.493, 6.043, 10.074], [10.448, 8.305, 8.946], [4.676, 0.995, 9.626], [8.484, 4.455, 10.415], [1.365, 6.654, 7.593], [8.922, 6.267, 8.024], [8.39, 7.592, 10.392], [2.311, 7.816, 9.874], [2.509, 8.99, 5.971], [5.884, 4.186, 18.903], [2.26, 10.498, 5.446], [3.458, 3.556, 11.54], [4.19, 7.248, 8.241], [8.236, 1.189, 9.148], [9.948, 6.637, 5.678], [6.011, 10.142, 7.612], [7.526, 5.428, 5.984], [3.861, 7.28, 9.813], [5.747, 3.474, 6.385], [5.54, 9.65, 12.887], [4.978, 2.168, 6.925], [9.228, 6.042, 12.308], [0.459, 4.157, 11.753], [4.911, 2.234, 8.568], [9.001, 5.64, 6.532], [8.924, 5.114, 18.808], [5.216, 6.1, 6.345], [1.629, 1.094, 7.869], [0.589, 2.556, 11.766], [0.963, 3.523, 8.032], [7.63, 7.791, 14.637], [9.487, 7.069, 9.299], [5.875, 0.589, 12.333], [3.365, 2.019, 11.94], [8.015, 7.101, 11.914], [3.904, 5.747, 10.324], [6.017, 7.546, 14.6], [4.519, 5.471, 12.912], [6.573, 4.87, 8.438], [2.074, 9.091, 7.523], [7.401, 0.967, 12.782], [5.866, 0.804, 10.713], [1.85, 1.922, 12.617], [4.639, 1.584, 12.856], [8.9, 0.707, 12.163], [6.244, 4.941, 6.831], [4.938, 7.596, 6.873], [1.471, 7.997, 8.519], [6.199, 8.6, 7.145], [1.042, 6.544, 5.994], [1.518, 5.007, 5.71], [0.704, 3.779, 6.43], [9.822, 8.27, 20.5], [2.705, 3.97, 18.414], [5.921, 6.033, 22.707], [9.421, 3.51, 22.517], [2.55, 3.651, 20.328], [7.67, 4.918, 22.999], [7.666, 8.797, 24.453], [5.154, 3.112, 15.875], [5.921, 3.509, 22.516], [9.256, 2.068, 19.641], [2.42, 6.032, 22.709], [4.267, 1.422, 17.979], [4.17, 4.919, 22.999], [0.669, -0.33, 22.985], [7.674, 6.358, 24.519], [1.995, -0.382, 18.672], [9.42, 0.79, 22.699], [3.791, 8.979, 16.573], [7.432, -0.099, 20.812], [8.252, 8.783, 15.686], [3.68, 5.291, 20.834], [4.168, 8.798, 24.457], [4.17, 6.357, 24.522], [0.763, 4.537, 20.852], [5.917, 8.761, 22.504], [4.168, 3.544, 24.468], [9.42, 6.035, 22.697], [4.168, 1.102, 24.514], [9.42, 8.764, 22.502], [5.921, 7.508, 24.09], [7.146, 5.848, 19.219], [4.171, 2.35, 20.533], [2.42, 8.759, 22.503], [4.454, 3.881, 17.566], [9.489, 3.902, 20.238], [0.341, 10.003, 20.9], [2.559, 1.117, 15.474], [0.669, 4.918, 22.998], [9.42, 7.506, 24.084], [0.671, 3.544, 24.47], [0.67, 1.102, 24.516], [7.825, 7.539, 20.299], [2.42, 7.507, 24.09], [2.419, 0.785, 22.698], [8.256, 8.157, 13.15], [4.854, 7.816, 12.694], [9.42, 2.251, 24.097], [5.92, 2.251, 24.096], [-0.127, 0.528, 17.195], [4.119, 0.415, 16.232], [7.669, 3.544, 24.472], [6.69, 6.747, 17.576], [2.418, 3.508, 22.514], [5.124, 7.204, 19.776], [2.922, 7.324, 18.538], [4.168, -0.331, 22.984], [0.665, 6.357, 24.52], [5.92, 0.785, 22.701], [0.192, 0.618, 19.168], [4.806, 7.552, 17.658], [7.67, 1.102, 24.518], [2.971, 7.15, 20.47], [0.973, 7.247, 20.45], [8.497, 1.143, 15.398], [7.648, 4.455, 20.916], [0.668, 8.797, 24.456], [6.193, 8.908, 20.31], [7.67, -0.328, 22.984], [1.654, 1.833, 19.932], [0.559, 6.177, 14.344], [3.346, 0.706, 19.589], [2.42, 2.251, 24.094], [0.887, 9.186, 15.02], [4.3, 9.853, 20.766], [6.55, 6.578, 12.066], [0.786, 8.179, 13.064], [10.133, 4.001, 15.826], [7.032, 2.09, 15.732], [3.357, 1.141, 10.56], [7.16, 2.033, 17.512], [5.939, 0.619, 15.402], [7.449, 3.548, 14.81], [5.98, 9.334, 18.368], [4.472, 5.688, 16.706], [9.706, 9.172, 18.751], [0.373, 0.889, 14.912], [2.965, 7.988, 13.019], [1.307, 8.558, 17.126], [6.444, 2.397, 20.414], [9.714, 2.119, 12.5], [8.058, 10.114, 17.357], [10.47, 6.59, 16.994], [8.192, 6.231, 15.011], [5.823, 5.174, 14.764], [9.943, 5.68, 15.585]]}, "notes_on_the_results": {"known_limit": "Where our DFT code holds a lanthanide's 4f shell in the core, it uses pslibrary's PAW files with an added f projector. That projector was set by agreement with VASP, so a repeat in VASP isn't wholly independent. "}, "run_times": ["melt and quench of 2 cells with the learned potential PET-MAD, 64 runs (167 atoms): 3,159 to 6,174 s each on 4 vCPUs (AMD EPYC).", "r²SCAN relaxation in our DFT code, 128 runs (167 atoms): 173 to 892 s each on 16 vCPUs (AMD EPYC, Intel Xeon).", "HSE06 single point in our DFT code, 4 runs (167 atoms): 528 to 905 s each on 16 vCPUs (AMD EPYC)."]}